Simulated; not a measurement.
{"formula": "Th6RuSn2", "space_group": "P-62m", "property": "electric field gradients and quadrupole couplings", "method": {"name": "r²SCAN", "program": "dft", "known_error": "In our tests on 74 crystals, 83 quadrupole couplings of various elements lay typically 10% from the measured ones, and within 25% four times in five, though small ones can be far off."}, "notes": ["The gradients are for atoms at rest. Vzz is the tensor's principal value of largest size. A coupling is the size of eQVzz/h, for the isotope's tabulated quadrupole moment Q (Stone, IAEA, INDC(NDS)-0833, 2021). A site's number counts its element's sites in the structure's order.", "Spin–orbit coupling is left out, which can move the gradients at and beside Th and Sn. In our tests it moved some heavy elements' by next to nothing, and Bi's in Bi₂Se₃ by over half.", "We haven't compared a gradient at Th1 and Th2 with measurement, so the known error doesn't cover it."], "caution": "Some of these results are doubtful; see the notes after them.", "structure": {"cell": {"a": 8.677, "c": 4.016}, "sites": [["Th", "3f", 0.4087, 0, 0], ["Th", "3g", 0.7571, 0, 0.5], ["Ru", "1a", 0, 0, 0], ["Sn", "2d", "1/3", "2/3", 0.5]], "relaxed_in": "r²SCAN", "starting_structure": "a calculated one from the Alexandria database"}, "values": {"sites": {"Th1": {"Vzz_1e21_V_per_m2": 31.3, "asymmetry": 0.08, "isotope": "229Th", "quadrupole_coupling_size_MHz": 2357, "highest_NQR_line_MHz": 706}, "Th2": {"Vzz_1e21_V_per_m2": 12.1, "asymmetry": 0.55, "isotope": "229Th", "quadrupole_coupling_size_MHz": 909, "highest_NQR_line_MHz": 259}, "Ru": {"Vzz_1e21_V_per_m2": 6.93, "asymmetry": 0.0, "Vzz_axis": "along c", "isotope": "101Ru", "quadrupole_coupling_size_MHz": 77.0, "highest_NQR_line_MHz": 23.1}, "Sn": {"Vzz_1e21_V_per_m2": 4.11, "asymmetry": 0.0}}}, "ground_state": {"method": "r²SCAN", "program": "dft", "energy_above_hull_meV_per_atom": 13, "magnetic_order": "none"}, "notes_on_the_results": {"notes": ["By Löwdin's projections, Ru's d orbitals hold 7.38 electrons, and dxy + dx²−y² − (dxz + dyz)/2 − dz² is −0.03, with z along the axis of Vzz. These counts move charge from anions to cations, so they compare only between sites with like neighbours, and to about 0.03 electron. A positive imbalance makes Vzz more positive, but uneven p orbitals, which aren't counted, often outweigh it.", "At Th1, Th2 and Sn, a coarser mesh of k-points may change the gradient by up to a quarter, or by 0.04 × 10²¹ V/m² where it is small."]}, "run_times": {"this_property": ["r²SCAN single point with electric field gradients (9 atoms, 2,000 k-points): 33 s on 16 vCPUs (Intel Xeon).", "r²SCAN single point with electric field gradients (9 atoms, 1,024 k-points): 77 s on 4 vCPUs (Intel Xeon).", "r²SCAN single point (9 atoms, 432 k-points): 60 s on 4 vCPUs (Intel Xeon).", "Together these used 18 vCPU-minutes."]}}